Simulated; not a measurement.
{"subject": "Diffusion of one Ti adatom at a close-packed step of W(110)", "series": ["Adatoms at a close-packed step of W(110), in which the adatom changes", "Ti adatoms at a close-packed step of metals' bcc (110) faces, in which the substrate's metal changes"], "substrate": "The cell has W₈₀ and one adatom, in 10.95 × 11.83 Å at 90°, and is 24.8 Å high. It was cut from the bcc crystal (a = 3.162 Å in r²SCAN+rVV10), with close-packed rows along x, and its lowest 40 atoms are held. The slab is the vicinal (5 4 1) face, whose straight steps have no kinks and lie only four or five rows apart. The clean slab was relaxed in each semilocal method, also from one random shake, which found nothing lower by over 0.02 eV. No other reconstruction was tried, whatever the real face does.", "method": {"r²SCAN+rVV10": "Plane-wave PAW in the DFT code, with a cutoff of 450 eV (the middle of a smooth one), 3 × 3 k-points centred on Γ, Gaussian smearing of 0.15 eV extrapolated to zero, and a dipole correction. Spin is collinear, with a free moment. Each site and saddle is converged to 0.03 eV/Å on DFT's own forces, and each saddle's DFT curvature along its path is negative or nearly zero, unless a doubt says otherwise. Forces had an SCF tolerance of 1e-6 eV an atom, which is looser than the default. Each energy had the default, and the program's search for lower electronic states. In a magnetic slab that search keeps the order of the slab's moments.", "PBEsol": "Converged in the same way at its own lattice constant (-0.2%), with a cutoff of 420 eV. Its points began at r²SCAN+rVV10's, and it had no search of its own for other sites or paths.", "RPBE": "Converged in the same way at its own lattice constant (+1.1%), with a cutoff of 420 eV. Its points began at r²SCAN+rVV10's, and it had no search of its own for other sites or paths.", "search": "The learned potential PET-MAD-S v1.6.0 and then PET-OMAD-S v1.0.0, corrected to this case's 34 r²SCAN+rVV10 points, proposed the structures. From 25 unlike places it found 4 sites and traced 5 paths between sites, and 2 exchanges with one surface atom, of which DFT followed the lowest if it came within about 0.6 eV of the hops. Every energy here is DFT's, but which sites a saddle joins, and the stability of each point in other directions, rest on that corrected potential.", "left_out": "The energies have no zero-point or thermal part, and no spin–orbit coupling. The cell is neutral, and the surface has no defects but those named."}, "known_errors": ["Against 5 measured barriers along steps, r²SCAN+rVV10's median error is 35% (0.27 eV), and against 10 measured Ehrlich–Schwoebel barriers it is 0.15 eV (120% of their mean size), with 0.68 eV the worst. PBEsol's are 39% and 136%, and RPBE's 30% and 98%. Always guessing the median measured value would err by 18% and 0.05 eV (44%), so both miss our marks. It was noticed afterwards that one measured descent probably counts from a trap at the step's brink. Counted so, r²SCAN+rVV10's median error falls to 0.10 eV (85%), which still misses. Real steps have kinks, at which descent can be easier. On flat faces, mostly of metals, r²SCAN+rVV10's barriers have a median error of 26% against 87 measurements, which misses our mark of 20%.", "Against 26 measured adsorption energies of metal atoms, nearly all on metals, r²SCAN+rVV10's median error is 26% (0.53 eV; always guessing the measured median gives 15%), and it binds too strongly in 21. That misses our mark of 10%.", "A harder search from other starts, begun on another potential, was made for 7 random cases of this sort (1 slower one had not ended, and may do worse). It changed none of 27 barriers by over 0.03 eV, and 1 more had a value in only one of the searches. Rearranged structures are only met by chance, and it met one over 0.1 eV below the usual search's lowest in none of those cases.", "In 4 random cases at steps, one more layer with a finer k-mesh and more vacuum changed barriers by a mean of 0.02 eV (4% of their mean size) and at most 0.05 eV, and adsorption energies by a mean of 0.01 eV (1% or less of their mean size) and at most 0.01 eV. It changed one case's Ehrlich–Schwoebel barriers by more, from +0.09 to -0.06 eV by a hop, and from -0.07 to -0.16 by exchange. Wider terraces weren't tried. "], "meanings": "An adsorption energy is from the clean slab and the free atom, and is negative where the atom binds. The terrace's hop runs along the step, between the first and second rows behind the edge's own. A barrier for descending counts from the lowest site at the brink, or from the terrace's if the brink has none. An Ehrlich–Schwoebel barrier is the descent's saddle less that of the terrace's hop. In an exchange the adatom takes the place of an atom of the edge, and pushes it out to the step's foot. Exchange on the terrace and along the foot isn't covered, though on some (100) faces it is the terrace's easier move.", "doubts": ["Some of these results are doubtful; see the notes after them."], "energies_eV": {"barrier for hopping on the terrace": {"r²SCAN+rVV10": 0.515, "PBEsol": 0.496, "RPBE": 0.491}, "barrier for hopping along the step's foot": {"r²SCAN+rVV10": 0.589, "PBEsol": 0.587, "RPBE": 0.558}, "barrier for descending by a hop": {"r²SCAN+rVV10": 1.499, "PBEsol": 1.577, "RPBE": 1.436}, "Ehrlich–Schwoebel barrier, by a hop": {"r²SCAN+rVV10": 1.366, "PBEsol": 1.462, "RPBE": 1.315}, "barrier for descending by exchange": {"r²SCAN+rVV10": 1.846, "PBEsol": 1.538, "RPBE": 1.583}, "Ehrlich–Schwoebel barrier, by exchange": {"r²SCAN+rVV10": 1.713, "PBEsol": 1.424, "RPBE": 1.462}, "energy at the step's foot, from the terrace": {"r²SCAN+rVV10": -0.618, "PBEsol": -0.755, "RPBE": -0.587}, "adsorption energy at the step's foot": {"r²SCAN+rVV10": -5.825, "PBEsol": -6.716, "RPBE": -5.6}}, "agreement_between_methods": ["The barrier for hopping along the step's foot spans 0.031 eV among these 3 methods, or 5% of their mean size.", "The adsorption energy at the step's foot spans 1.116 eV among these 3 methods, or 18% of their mean size.", "Of descent by a hop and descent by exchange, descent by a hop is lower in r²SCAN+rVV10 and RPBE, while descent by exchange is lower in PBEsol.", "They agree on the sign of each energy that more than one of them gives."], "rates_per_second": {"about": "At 25, 100, 250 and 400 °C, for crossing one copy of that saddle from the site that its barrier counts from, by transition-state theory with no tunnelling or recrossing. Every method takes r²SCAN+rVV10's prefactors, which treat the adatom alone, on a held slab, as a quantum harmonic oscillator. The prefactors haven't been checked against measurements, and an error of 0.1 eV in a barrier changes a rate 49-fold at 25 °C and 5.6-fold at 400 °C.", "hopping on the terrace": {"prefactor": "3.3e12, 3.2e12, 3.2e12, 3.2e12 (from vibrations of 2.6, 4.5 and 7.9 THz at the site, and 3.8 and 7.5 THz across the saddle)", "r²SCAN+rVV10": "6.4e3, 3.6e5, 3.5e7, 4.5e8", "PBEsol": "1.4e4, 6.5e5, 5.4e7, 6.2e8", "RPBE": "1.6e4, 7.6e5, 6.0e7, 6.8e8", "fastest_over_slowest": "2.5, 2.1, 1.7, 1.5"}, "hopping along the step's foot": {"prefactor": "3.4e12, 3.4e12, 3.3e12, 3.3e12 (from vibrations of 2.7, 4.6 and 7.1 THz at the site, and 4.1 and 6.4 THz across the saddle)", "r²SCAN+rVV10": "3.7e2, 3.7e4, 7.1e6, 1.3e8", "PBEsol": "4.0e2, 4.0e4, 7.4e6, 1.3e8", "RPBE": "1.2e3, 9.8e4, 1.4e7, 2.2e8", "fastest_over_slowest": "3.3, 2.6, 2, 1.7"}, "descending by a hop": {"prefactor": "4.5e12, 4.5e12, 4.4e12, 4.4e12 (from vibrations of 2.4, 4.2 and 7.3 THz at the site, and 2.8 and 5.9 THz across the saddle)", "r²SCAN+rVV10": "2.1e-13, 2.5e-8, 1.6e-2, 2.6e1", "PBEsol": "1.0e-14, 2.3e-9, 2.8e-3, 6.9e0", "RPBE": "2.4e-12, 1.8e-7, 6.5e-2, 7.8e1", "fastest_over_slowest": "2.4e2, 80, 23, 11"}, "descending by exchange": {"prefactor": "3.3e12, 3.2e12, 3.2e12, 3.2e12 (assumed to be that for hopping on the terrace, so these rates may be tenfold off or more)", "r²SCAN+rVV10": "2.0e-19, 3.8e-13, 5.3e-6, 4.9e-2", "PBEsol": "3.3e-14, 5.5e-9, 4.9e-3, 9.8e0", "RPBE": "5.7e-15, 1.4e-9, 1.8e-3, 4.5e0", "fastest_over_slowest": "1.6e5, 1.4e4, 9.3e2, 2.0e2"}}, "sites_and_saddles_in_r²SCAN+rVV10": {"terrace site": {"nearest_neighbours_A": "1 W at 2.55, 1 W at 2.56, 1 W at 2.91, 1 W at 2.95", "distance_beyond_the_edge's_row_A": -3.78, "height_over_the_edge's_row_A": 2.08, "most_displaced_atom_of_the_slab": "W, by 0.08 Å", "adatom's_Bader_charge_e": 0.84, "adatom's_Hirshfeld_moment_muB": 1.17, "cell's_moment_muB": 1.35, "change_in_the_work_function_eV": -0.7, "atoms_around_the_adatom_A": "Ti 0.00 0.00 0.00; W 0.93 0.88 -2.21; W -0.90 -1.66 -1.73; W -1.81 0.86 -2.12; W 1.83 -1.60 -1.67; W -0.01 -0.82 -4.10"}, "saddle on the terrace": {"energy_over_the_terrace_site_eV": 0.515, "nearest_neighbours_A": "1 W at 2.51, 1 W at 2.52", "distance_beyond_the_edge's_row_A": -3.77, "height_over_the_edge's_row_A": 2.13, "most_displaced_atom_of_the_slab": "W, by 0.08 Å", "adatom's_Bader_charge_e": 0.83, "adatom's_Hirshfeld_moment_muB": 1.26, "cell's_moment_muB": 1.19, "change_in_the_work_function_eV": -0.7, "adatom's_rough_share_of_the_motion_along_the_path": 0.97, "atoms_around_the_adatom_A": "Ti 0.00 0.00 0.00; W -0.49 0.92 -2.29; W 0.45 -1.70 -1.80; W 2.22 0.85 -2.20; W -2.24 -1.59 -1.73; W 3.18 -1.63 -1.75; W -3.21 0.89 -2.21"}, "site at the brink": {"energy_over_the_terrace_site_eV": 0.382, "nearest_neighbours_A": "1 W at 2.55, 1 W at 2.56, 1 W at 2.85, 1 W at 3.06", "distance_beyond_the_edge's_row_A": -1.29, "height_over_the_edge's_row_A": 2.05, "most_displaced_atom_of_the_slab": "W, by 0.06 Å", "adatom's_Bader_charge_e": 0.8, "adatom's_Hirshfeld_moment_muB": 1.34, "cell's_moment_muB": 1.7, "change_in_the_work_function_eV": -0.66, "atoms_around_the_adatom_A": "Ti 0.00 0.00 0.00; W 1.02 0.82 -2.19; W -0.78 -1.69 -1.76; W -1.72 0.82 -2.12; W 1.93 -1.63 -1.72; W 0.05 -0.91 -4.06"}, "saddle of the descent by a hop": {"energy_over_the_terrace_site_eV": 1.881, "nearest_neighbours_A": "1 W at 2.56, 1 W at 2.59", "distance_beyond_the_edge's_row_A": 0.94, "height_over_the_edge's_row_A": 1.94, "most_displaced_atom_of_the_slab": "W, by 0.05 Å", "adatom's_Bader_charge_e": 0.64, "adatom's_Hirshfeld_moment_muB": 1.89, "cell's_moment_muB": 2.23, "change_in_the_work_function_eV": -0.77, "adatom's_rough_share_of_the_motion_along_the_path": 0.97, "atoms_around_the_adatom_A": "Ti 0.00 0.00 0.00; W -1.38 0.56 -2.08; W 1.43 0.56 -2.09; W 0.43 3.04 -2.48; W 0.37 -1.27 -3.80; W -2.31 3.05 -2.48; W -0.50 1.31 -4.37"}, "saddle of the descent by exchange": {"energy_over_the_terrace_site_eV": 2.227, "nearest_neighbours_A": "1 W at 2.31, 1 W at 2.65, 1 W at 2.71", "distance_beyond_the_edge's_row_A": -0.73, "height_over_the_edge's_row_A": 1.4, "most_displaced_atom_of_the_slab": "W, by 1.07 Å, with its neighbours 1 Ti at 2.31, 1 W at 2.43, 1 W at 2.76 Å", "adatom's_Bader_charge_e": 0.83, "adatom's_Hirshfeld_moment_muB": 0.16, "cell's_moment_muB": 0.16, "change_in_the_work_function_eV": -0.44, "adatom's_rough_share_of_the_motion_along_the_path": 0.23, "atoms_around_the_adatom_A": "Ti 0.00 0.00 0.00; W -0.36 -2.02 -1.04; W -1.28 1.61 -1.66; W 1.49 1.57 -1.64; W 2.39 -0.96 -1.24; W -3.00 -0.98 -1.25; W 0.47 -0.26 -3.40; W -2.22 -0.22 -3.50"}, "site at the step's foot": {"energy_over_the_terrace_site_eV": -0.618, "nearest_neighbours_A": "1 W at 2.56, 1 W at 2.71, 1 W at 2.75, 1 W at 2.99, 1 W at 3.06", "distance_beyond_the_edge's_row_A": 2.62, "height_over_the_edge's_row_A": -0.01, "most_displaced_atom_of_the_slab": "W, by 0.08 Å", "adatom's_Bader_charge_e": 0.97, "adatom's_Hirshfeld_moment_muB": 0.82, "cell's_moment_muB": 1.3, "change_in_the_work_function_eV": -0.28, "atoms_around_the_adatom_A": "Ti 0.00 0.00 0.00; W 0.87 0.79 -2.28; W -0.98 -1.76 -1.81; W -0.91 2.56 -0.45; W -1.90 0.75 -2.18; W 1.76 -1.75 -1.80; W 1.81 2.54 -0.47"}, "saddle along the step's foot": {"energy_over_the_terrace_site_eV": -0.029, "nearest_neighbours_A": "1 W at 2.52, 1 W at 2.63, 1 W at 2.72", "distance_beyond_the_edge's_row_A": 2.63, "height_over_the_edge's_row_A": 0.01, "most_displaced_atom_of_the_slab": "W, by 0.11 Å", "adatom's_Bader_charge_e": 0.96, "adatom's_Hirshfeld_moment_muB": 0.92, "cell's_moment_muB": 1.33, "change_in_the_work_function_eV": -0.26, "adatom's_rough_share_of_the_motion_along_the_path": 0.97, "atoms_around_the_adatom_A": "Ti 0.00 0.00 0.00; W -0.42 0.81 -2.34; W 0.49 -1.80 -1.86; W 0.56 2.62 -0.47; W 2.30 0.77 -2.22; W -2.21 -1.74 -1.82; W -2.15 2.58 -0.49; W -3.16 0.77 -2.22; W 3.23 -1.75 -1.84; W 3.28 2.58 -0.49"}}, "clean_surface": {"work_function_eV": {"r²SCAN+rVV10": 4.75, "PBEsol": 4.71, "RPBE": 4.47}, "largest_Hirshfeld_moment_of_an_atom_muB": {"r²SCAN+rVV10": 0.26, "PBEsol": 0.0, "RPBE": 0.0}}, "free_atom": {"moment_muB": {"r²SCAN+rVV10": 4.0, "PBEsol": 4.0, "RPBE": 3.7}, "note": "Each is that method's lowest state, while the real atom has 2 unpaired electrons (by ASE's table)."}, "notes_on_the_results": {"doubts": ["The clean slab is magnetic in r²SCAN+rVV10 (up to 0.26 μB on an atom), but not in PBEsol and RPBE. That magnetism may be an error of the functional, which its values then carry."]}, "run_times": ["r²SCAN+rVV10 relaxation of a bulk metal in the DFT code (1 atoms): 9 s on 8 vCPUs (AMD EPYC).", "r²SCAN+rVV10 relaxation of a clean slab (80 atoms): 2,432 s on 16 vCPUs (AMD EPYC).", "search for sites and paths on the learned potential PET-MAD-S v1.6.0 (81 atoms): 164 s on 8 vCPUs (Intel Xeon).", "r²SCAN+rVV10 single points that steer the search in the DFT code, 6 runs (81 atoms): 625 to 2,966 s each on 16 vCPUs (AMD EPYC, Intel Xeon, Intel Xeon 6975P-C).", "search for sites and paths on the learned potential PET-OMAD-S v1.0.0, corrected to the DFT points so far, 2 runs (81 atoms): 272 to 287 s each on 8 vCPUs (AMD EPYC, Intel Xeon).", "r²SCAN+rVV10 points that settle a minimum, and its search for lower states, in the DFT code, 3 runs (81 atoms): 1,784 to 2,723 s each on 16 vCPUs (AMD EPYC 9755, Intel Xeon 6975P-C).", "r²SCAN+rVV10 points that settle a saddle, and its search for lower states, in the DFT code, 4 runs (81 atoms): 2,598 to 8,029 s each on 16 vCPUs (AMD EPYC, AMD EPYC 9755, Intel Xeon 6975P-C).", "r²SCAN+rVV10 single point of a clean slab, with the search for lower states, in the DFT code (80 atoms): 2,978 s on 16 vCPUs (AMD EPYC).", "r²SCAN+rVV10 states of a free atom in the DFT code (1 atoms): 146 s on 8 vCPUs (AMD EPYC).", "r²SCAN+rVV10 single points for the adatom's vibrations in the DFT code, 6 runs (81 atoms): 917 to 3,519 s each on 16 vCPUs (AMD EPYC, AMD EPYC 9755, Intel Xeon).", "PBEsol relaxation of a bulk metal in the DFT code (1 atoms): 8 s on 8 vCPUs (AMD EPYC).", "PBEsol relaxation of a clean slab, 2 runs (80 atoms): 50 to 360 s each on 16 vCPUs (AMD EPYC).", "PBEsol single point of a clean slab, with the search for lower states, in the DFT code (80 atoms): 309 s on 16 vCPUs (AMD EPYC).", "PBEsol states of a free atom in the DFT code (1 atoms): 24 s on 8 vCPUs (AMD EPYC).", "PBEsol points that settle a minimum, and its search for lower states, in the DFT code, 3 runs (81 atoms): 328 to 1,123 s each on 16 vCPUs (AMD EPYC, Intel Xeon).", "PBEsol points that settle a saddle, and its search for lower states, in the DFT code, 4 runs (81 atoms): 608 to 1,197 s each on 16 vCPUs (AMD EPYC, Intel Xeon).", "RPBE relaxation of a bulk metal in the DFT code (1 atoms): 7 s on 8 vCPUs (AMD EPYC).", "RPBE relaxation of a clean slab, 2 runs (80 atoms): 54 to 325 s each on 16 vCPUs (AMD EPYC).", "RPBE single point of a clean slab, with the search for lower states, in the DFT code (80 atoms): 349 s on 16 vCPUs (AMD EPYC).", "RPBE states of a free atom in the DFT code (1 atoms): 65 s on 8 vCPUs (AMD EPYC).", "RPBE points that settle a minimum, and its search for lower states, in the DFT code, 3 runs (81 atoms): 1,338 to 2,330 s each on 16 vCPUs (Intel Xeon).", "RPBE points that settle a saddle, and its search for lower states, in the DFT code, 4 runs (81 atoms): 920 to 2,892 s each on 16 vCPUs (Intel Xeon)."]}